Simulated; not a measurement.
{"formula": "SrAgGaF6", "space_group": "P-31c", "property": "band gap under pressure", "method": {"name": "r²SCAN, from cells of slightly less and more volume with the shape and atoms relaxed, at 0 K", "program": "dft", "known_error": "In our tests of r²SCAN on nine mostly stiff crystals without moments, the gap's dE/d ln V was on average 1.0 eV from the measured one and its dE/dP 7 meV per GPa, though a soft crystal's error per GPa can be many times that."}, "notes": ["The remaining notes are on the crystal's structure and ground state.", "r²SCAN puts Cu's and Ag's filled d levels too high, so such a compound's gap is typically 1 to 2 eV too narrow, and can close."], "values": {"gap_slope_with_pressure_meV_per_GPa": -32.1, "gap_slope_with_log_volume_eV": 1.09, "least_direct_gap_slope_with_log_volume_eV": 1.09, "hydrostatic_bulk_modulus_GPa": 33.9}, "structure": {"cell": {"a": 5.975, "c": 8.471}, "sites": [["Ag", "2b", 0, 0, 0], ["Sr", "2c", "1/3", "2/3", 0.25], ["Ga", "2d", "2/3", "1/3", 0.25], ["F", "12i", 0.0683, 0.4009, 0.6272]], "relaxed_in": "r²SCAN", "starting_structure": "a calculated one from the Alexandria database"}, "ground_state": {"method": "r²SCAN", "program": "dft", "energy_above_hull_meV_per_atom": 68, "band_gap_eV": 3.04, "magnetic_order": "none"}, "notes_on_the_results": {"notes": ["With 2% less and more volume (steps of 0.02 in ln V), and the shape and atoms relaxed, the pressure changes by +0.71 and −0.65 GPa, which is a bulk modulus of 33.9 GPa. Each 1% of volume changes a by −0.03% and c by 1.06%.", "The r²SCAN gap changes by −20 meV when squeezed and by +24 meV when stretched, so dE/d ln V is 1.09 eV and dE/dP is −32.1 meV per GPa.", "The gap stays direct, so the least direct gap has nearly the same slope."]}, "run_times": {"this_property": ["r²SCAN relaxation in a fixed cell, 5 runs (18 atoms, 245 k-points): from 10 s (2 steps) to 19 s (4 steps) on 16 vCPUs (AMD EPYC), summing to 65 s.", "r²SCAN single point with band energies, 3 runs (18 atoms, 48 k-points, bands at 32 k-points): 17 to 19 s each on 4 vCPUs (AMD EPYC), summing to 54 s.", "Together these used 21 vCPU-minutes."]}}